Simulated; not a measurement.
{"formula": "HgSe", "space_group": "P3_221", "property": "surface energy and band edges", "of": {"face": "(1 1 -2 0)", "terminations": ["Se, with 2 Hg at 1.56 Å beneath it as cut", "Hg, with 2 Se at 0.20 Å and 2 Hg at 1.96 Å beneath it as cut"]}, "method": {"name": "r²SCAN+rVV10 on a slab, with HSE06 for the band edges that are marked so", "program": "dft", "known_error": "In our tests on ten faces, ionisation energies were on average 0.4 eV off in HSE06 and 0.8 in r²SCAN, and up to 1.1 and 1.7 too low (MgO), and seven faces' affinities 0.3 and 0.4 eV off on average, and up to 0.9 and 1.2; the surface energy is untested."}, "notes": ["Layers, chains or molecules can stay where the learned potential left them, with forces under the limit, so the outer atoms' moves are unsure.", "The cut isn't flat, but goes round some atoms.", "The cut breaks only long contacts, 21.9 Hg–Se (3.12 to 3.39 Å) per nm², for the two new faces together.", "The slab's two sides differ, so its energy and stress are their means, and any pair of numbers is in the order of the terminations.", "The slab is bare and stoichiometric. A learned potential (PET-OMat) chose its cut and starting positions, from which r²SCAN+rVV10 relaxed it, with its middle held. A reconstruction may have been missed.", "The values leave out spin–orbit coupling.", "The remaining notes are on the crystal's structure and ground state.", "Without spin–orbit coupling, a narrow gap in r²SCAN+rVV10 of a compound of Sb, Te, Hg or Tl can be too wide as well as too narrow."], "values": {"mean_surface_energy_J_per_m2": 0.36, "ionisation_energy_eV": [5.85, 5.55], "electron_affinity_eV": [4.82, 4.52], "ionisation_energy_hse06_eV": [6.12, 5.81], "electron_affinity_hse06_eV": [4.69, 4.38], "mean_tensile_surface_stress_averaged_over_directions_N_per_m": 0.1, "outer_atoms_move_out_from_slab_middle_A": [{"Se": 0.07}, {"Hg": -0.26}]}, "measured": ["Measured on HgSe (F-43m): ionisation energy 5.8 eV (photoelectric threshold)."], "structure": {"cell": {"a": 4.298, "c": 9.795}, "sites": [["Hg", "3a", 0.304, 0, "2/3"], ["Se", "3b", 0.4857, 0, "1/6"]], "relaxed_in": "r²SCAN+rVV10", "starting_structure": "a calculated one from the Materials Project", "slab": {"atoms": 48, "thickness_A": 17.2, "surface_cell": {"a": 7.44, "b": 9.79, "gamma": 90.0}}}, "ground_state": {"method": "r²SCAN+rVV10", "program": "dft", "energy_above_hull_meV_per_atom": 0, "magnetic_order": "none"}, "run_times": {"this_property": ["The learned potential PET-OMat, first guess at the structure, which DFT may not use (6 atoms): 11 s on 4 vCPUs (Intel Xeon).", "The learned potential PET-OMat, screening and relaxations of candidate slabs, 3 runs (at most 128 atoms): from 62 s (1 face) to 3.8 min (13 faces) on 16 vCPUs (AMD EPYC), summing to 6.0 min.", "r²SCAN+rVV10 relaxation in a fixed cell, 6 runs (cell with vacuum): from 2.4 min (24 atoms, 8 k-points, 6 steps) to 10 min (48 atoms, 6 k-points, 5 steps) on 16 vCPUs, summing to 40 min.", "r²SCAN+rVV10 single point, 7 runs (cell with vacuum): from 39 s (24 atoms, 15 k-points) to 5.5 min (48 atoms, 9 k-points) on 16 vCPUs, summing to 14 min.", "r²SCAN+rVV10 single point, 6 runs: from 15 s (6 atoms, 108 k-points) to 6.5 min (30 atoms, 4 k-points, cell with vacuum) on 4 vCPUs (Intel Xeon), summing to 14 min.", "r²SCAN+rVV10 single point with band energies, 3 runs (cell with vacuum): from 2.2 min (36 atoms, 15 k-points, bands at 21 k-points) to 5.3 min (48 atoms, 9 k-points, bands at 17 k-points) on 16 vCPUs (AMD EPYC), summing to 13 min.", "r²SCAN+rVV10 single point with band energies, 2 runs (6 atoms, bands at 1 k-point): 10 s (75 k-points) and 11 s (144 k-points) on 4 vCPUs (Intel Xeon).", "HSE06 single point with band energies (6 atoms, 144 k-points, bands at 2 k-points): 82 s on 16 vCPUs (AMD EPYC).", "HSE06 single point, 3 runs (cell with vacuum): from 4.0 min (30 atoms, 3 k-points) to 27 min (30 atoms, 4 k-points) on 16 vCPUs, summing to 38 min.", "Together these used 31 vCPU-hours.", "These runs were for 3 cuts of its faces together."]}}